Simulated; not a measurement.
{"title": "SiH₂* → Si* + H₂(g), bridging neighbouring atoms of two dimers in one row (Ge and Ge) on otherwise H-covered Si(001)-2×1, with its top layer of Ge", "sort": "elimination from an adsorbed fragment", "process": "epitaxy on Si from the vapour, or its doping, pretreatment or contamination", "equation": "SiH₂* → Si* + H₂(g)", "surface": "H-covered Si(001)-2×1, with its top layer of Ge: rows of dimers, eight to a cell. Each dangling bond bears H, except at the reacting site. The site is neighbouring atoms of two dimers in one row (Ge and Ge), which the group bridges. In the equation, * marks a group on the surface.", "series": [{"series": "elimination from an adsorbed fragment, as the top layers change (reaction: SiH₂* → Si* + H₂(g); crystal: Si; face: (001)-2×1; cover of the other sites: H; site: neighbouring atoms of two dimers in one row, bridged)", "what_changes": "the top layers", "here": "with its top layer of Ge, bridging neighbouring atoms of two dimers in one row (Ge and Ge)"}, {"series": "elimination from an adsorbed fragment, as the site changes (reaction: SiH₂* → Si* + H₂(g); crystal: Si; face: (001)-2×1; cover of the other sites: H; top layers: with its top layer of Ge)", "what_changes": "the site", "here": "bridging neighbouring atoms of two dimers in one row (Ge and Ge)"}, {"series": "elimination from an adsorbed fragment, as the cover of the other sites changes (reaction: SiH₂* → Si* + H₂(g); crystal: Si; face: (001)-2×1; top layers: with its top layer of Ge; bridging neighbouring atoms of two dimers in one row (Ge and Ge))", "what_changes": "the cover of the other sites", "here": "H"}, {"series": "elimination from an adsorbed fragment, as the reaction changes (crystal: Si; face: (001)-2×1; cover of the other sites: H; top layers: with its top layer of Ge; bridging neighbouring atoms of two dimers in one row (Ge and Ge))", "what_changes": "the reaction", "here": "SiH₂* → Si* + H₂(g)"}], "method": {"slab": "The slab has 7 atomic layers, and was built at the bulk's r²SCAN+rVV10 lattice constants. Its lowest two layers are held, as is the underside's ending of H. The top's reconstruction and cover were chosen, and weren't tested against others. For this record DFT relaxed all but the 64 held atoms of the slab's 161 (Ge₁₆Si₉₇H₄₈), in a periodic cell of 15.37 by 15.37 Å at 90° (2.36 nm²) that is 27.5 Å high.", "dft": "Plane-wave PAW DFT in our DFT code, with a cutoff of 510 eV (around which the plane waves fade out), the single k-point (0.25, 0.25), Gaussian smearing of 0.02 eV and a dipole correction. Each gas is one molecule in a box, at the same cutoff. Structures were converged on r²SCAN+rVV10's own forces, to 0.03 eV/Å unless a doubt says otherwise, by our optimiser, in which a learned potential only chooses the next point. Each energy is then a single point with a search for lower electronic states, magnetic ones included. The values in HSE06-D3(BJ), rev-vdW-DF2, RPBE and ωB97M-V are such single points on r²SCAN+rVV10's structures, and not those methods' own minima or saddles. RPBE has no dispersion term, so can put a state that dispersion binds, as it does a large adsorbed molecule, far too high.", "search": "Paths were searched with the potential PET-MAD (PET-MAD-S 1.6, learned from r²SCAN without spin), with D3(BJ) added. From 2 choices of reacting atoms it relaxed 98 poses with the bonds half made, tried to climb from 4 of them to saddles, and drove the bonds from 10 other starts, and found 14 paths, repeats included. One of the lowest paths was then tried in DFT. Each saddle has a negative curvature in DFT, and was followed down on both sides. A lower path, or another reaction altogether, may exist.", "clusters": "A value “on a cluster” is the slab's in ωB97M-V, plus the named method's less ωB97M-V's on H12Ge2Si4, which is cut from each structure around the reacting atoms, with H on its 10 cut bonds. A gas is its own cluster. Those runs are our DFT code's, all-electron and scalar-relativistic, with the functionals in x2c-TZVPPall with added diffuse functions, and with no counterpoise correction. CCSD(T) is on restricted Hartree–Fock orbitals, with a frozen core and frozen natural orbitals, in x2c-TZVPPall, and MP2 adds the step to x2c-QZVPPall with diffuse functions, without extrapolating. Whatever the cluster leaves out, such as most of a molecule's binding by dispersion, stays the hybrid's. As a test of the cut, the change from r²SCAN+rVV10 to ωB97M-V in the barrier differs by 0.02 eV between cluster and slab, or 1% of that value.", "zero_point_terms": "They are harmonic, from the vibrations of 5 atoms at and around the reacting bonds, with all the others held. Each is for r²SCAN+rVV10's own states, and needn't suit a method whose value is between others. "}, "known_errors": ["This sort of step hasn't been checked against measurements. Where 17 of our saddles' energies from the gas were set against experiments, mostly for small molecules on silicon and metals, r²SCAN+rVV10 was off by 0.38 eV on average (70% of their mean size), and too low in 16. On the same structures the error was 0.30 eV (55%) in rev-vdW-DF2, 0.28 eV (51%) in RPBE.", "In 94 random steps of this kind, a second search with two to four times the tries found a path more than 0.1 eV lower, or one with no barrier, in 6, where barriers averaged 1.0 eV. Six slower ones hadn't ended, and neither search can find a mechanism that wasn't among its routes.", "On our structures, mostly of non-metals, VASP's single points repeated 133 of r²SCAN+rVV10's barriers to 0.008 eV on average (1% of their mean size), and 159 reaction energies to 0.012 eV (1%). A finer k-mesh moved such values by under 0.01 eV on average (under 1%), and by 0.17 eV at most.", "Energies are electronic ones, extrapolated to no smearing, with no zero-point, thermal or entropy terms and no spin–orbit coupling. They hold for this slab and coverage, and the slab's size wasn't varied for this case."], "reacting_bonds": {"site_and_mechanism": "the group's H leaves with one of its own H atoms", "bonds_to_form": ["H160–H161"], "bonds_to_break": ["Si159–H160", "Si159–H161"]}, "outcome": "One saddle was found on the path.", "values": [{"quantity": "barrier", "definition": "The energy of the saddle less that of the surface before the step.", "eV": {"r²SCAN+rVV10": 1.99, "CCSD(T) on a cluster": 2.17, "HSE06-D3(BJ)": 2.02, "rev-vdW-DF2": 1.86, "RPBE": 1.87, "ωB97M-V": 2.13}, "agreement": "The slab's 4 methods with dispersion span 0.27 eV, or 14% of r²SCAN+rVV10's value.", "zero_point_term_to_add_eV": {"r²SCAN+rVV10": -0.12}}, {"quantity": "reverse barrier", "definition": "The energy of the saddle less that of the path's end.", "eV": {"r²SCAN+rVV10": 0.78, "CCSD(T) on a cluster": 0.88, "HSE06-D3(BJ)": 0.82, "rev-vdW-DF2": 0.88, "RPBE": 0.92, "ωB97M-V": 0.75}, "agreement": "The slab's 4 methods with dispersion span 0.13 eV, or 17% of r²SCAN+rVV10's value.", "zero_point_term_to_add_eV": {"r²SCAN+rVV10": 0.0}}, {"quantity": "reaction energy", "definition": "The energy of the products apart less that of the surface before the step. It's negative where the step releases energy. The surface after was relaxed from this path's end, and may not be in its lowest form.", "eV": {"r²SCAN+rVV10": 1.22, "CCSD(T) on a cluster": 1.32, "HSE06-D3(BJ)": 1.24, "rev-vdW-DF2": 1.0, "RPBE": 0.94, "ωB97M-V": 1.4}, "agreement": "The slab's 4 methods with dispersion agree on the sign, and span 0.40 eV, or 33% of r²SCAN+rVV10's value. RPBE, without dispersion, has the same sign as r²SCAN+rVV10.", "zero_point_term_to_add_eV": {"r²SCAN+rVV10": -0.15}}, {"quantity": "reaction energy before anything leaves", "definition": "The energy of the path's end less that of the surface before the step.", "eV": {"r²SCAN+rVV10": 1.21, "CCSD(T) on a cluster": 1.3, "HSE06-D3(BJ)": 1.21, "rev-vdW-DF2": 0.98, "RPBE": 0.95, "ωB97M-V": 1.37}, "agreement": "The slab's 4 methods with dispersion agree on the sign, and span 0.39 eV, or 32% of r²SCAN+rVV10's value. RPBE, without dispersion, has the same sign as r²SCAN+rVV10.", "zero_point_term_to_add_eV": {"r²SCAN+rVV10": -0.12}}, {"quantity": "desorption energy of what leaves", "definition": "The energy of the products apart less that of the path's end. It includes the surface's relaxation afterwards, and no barrier to it was searched for.", "eV": {"r²SCAN+rVV10": 0.01, "CCSD(T) on a cluster": 0.02, "HSE06-D3(BJ)": 0.04, "rev-vdW-DF2": 0.02, "RPBE": -0.01, "ωB97M-V": 0.03}, "agreement": "The slab's 4 methods with dispersion agree on the sign, and span 0.03 eV.", "zero_point_term_to_add_eV": {"r²SCAN+rVV10": -0.03}}], "rate_constants": {"about": "log₁₀ of rates in s⁻¹ over one saddle at one site, by harmonic transition-state theory. Each takes its method's energies, and r²SCAN+rVV10's quantum vibrations of the atoms that the zero-point terms cover, with those under 50 cm⁻¹ raised to that. The spread is that of the methods with dispersion. It isn't the whole error, since tunnelling, other paths, anharmonic motion and the other atoms' entropy are left out. None is given where a barrier is too low for the theory, or from a molecule that the method binds by under 3kT. They haven't been checked against measurements, and aren't rates of growth or etching.", "tables": [{"of": "From the surface before the step over the saddle.", "rates": [{"celsius": 400, "log10_per_second": {"r²SCAN+rVV10": -0.7, "CCSD(T) on a cluster": -2.1, "HSE06-D3(BJ)": -1.0, "rev-vdW-DF2": 0.3, "RPBE": 0.2, "ωB97M-V": -1.7}, "spread_in_decades": 2.4}, {"celsius": 600, "log10_per_second": {"r²SCAN+rVV10": 2.6, "CCSD(T) on a cluster": 1.5, "HSE06-D3(BJ)": 2.4, "rev-vdW-DF2": 3.4, "RPBE": 3.3, "ωB97M-V": 1.8}, "spread_in_decades": 1.9}, {"celsius": 800, "log10_per_second": {"r²SCAN+rVV10": 4.7, "CCSD(T) on a cluster": 3.8, "HSE06-D3(BJ)": 4.5, "rev-vdW-DF2": 5.3, "RPBE": 5.2, "ωB97M-V": 4.0}, "spread_in_decades": 1.5}, {"celsius": 1000, "log10_per_second": {"r²SCAN+rVV10": 6.1, "CCSD(T) on a cluster": 5.4, "HSE06-D3(BJ)": 6.0, "rev-vdW-DF2": 6.7, "RPBE": 6.6, "ωB97M-V": 5.6}, "spread_in_decades": 1.3}]}]}, "states": {"about": "All of these are r²SCAN+rVV10's, unless a key names another method. An atom's number is its place in the cell, and a bonded neighbour is any atom within about 1.3 times the sum of the covalent radii, which at a saddle can be a mere contact. Energies count from the surface before the step, with any arriving gas far away. An imaginary wavenumber is from DFT's curvature along a direction that the optimiser's model gave, so its size is a lower limit. Stiff vibrations are the harmonic ones above 1300 cm⁻¹, of the atoms around the reacting bonds alone. Bader's charges are left out where their basins were doubtful, and on a slab with covalent bonds between like atoms, where their signs can mislead. Löwdin's are on another scale, and are too positive by the electrons that their orbitals miss, as their mean shows. A slab's gap and edges are those of the whole thin slab at its k-points, surface states and underside included, so they aren't the material's own. Those points omit Γ, so they can overstate even the slab's gap, and serve only to compare states. Where a molecule has no bound empty level, its LUMO is a state of its box. The dipole is the whole cell's, and is positive where its positive end is on top.", "in_order": [{"state": "the surface before the step", "is": "a minimum", "energy_eV": 0.0, "lengths_Å": {"H160–H161": 2.42, "Si159–H160": 1.49, "Si159–H161": 1.49}, "stiff_vibrations_per_cm": [2157, 2179], "bonded_neighbours_Å": {"Si159": "H161 1.49, H160 1.49, Ge11 2.44, Ge15 2.44", "H160": "Si159 1.49", "H161": "Si159 1.49"}, "loewdin_charges_e": {"Si159": 0.39, "H160": -0.07, "H161": -0.06, "mean of all atoms": 0.04}, "gap_eV": {"r²SCAN+rVV10": 1.96, "HSE06-D3(BJ)": 2.4}, "band_edges_from_the_vacuum_eV": {"r²SCAN+rVV10": {"highest_filled": -5.25, "lowest_empty": -3.29}, "HSE06-D3(BJ)": {"highest_filled": -5.47, "lowest_empty": -3.07}}, "dipole_e_Å": 0.28}, {"state": "the path's start", "is": "a minimum", "energy_eV": 0.0, "lengths_Å": {"H160–H161": 2.42, "Si159–H160": 1.49, "Si159–H161": 1.49}}, {"state": "the saddle", "is": "a saddle", "energy_eV": 1.99, "lengths_Å": {"H160–H161": 1.08, "Si159–H160": 1.59, "Si159–H161": 1.64}, "angles_deg": {"Si159–H160–H161": 73, "Si159–H161–H160": 68}, "imaginary_wavenumber_per_cm": 995, "stiff_vibrations_per_cm": [1727, 1851], "bonded_neighbours_Å": {"Si159": "H160 1.59, H161 1.64, Ge11 2.48, Ge15 2.48", "H160": "Si159 1.59", "H161": "Si159 1.64"}, "loewdin_charges_e": {"Si159": 0.07, "H160": 0.07, "H161": 0.12, "mean of all atoms": 0.04}, "gap_eV": {"r²SCAN+rVV10": 1.85, "HSE06-D3(BJ)": 2.3}, "dipole_e_Å": 0.33}, {"state": "the path's end", "is": "a minimum", "energy_eV": 1.21, "lengths_Å": {"H160–H161": 0.74, "Si159–H160": 3.44, "Si159–H161": 3.35}, "stiff_vibrations_per_cm": [4415], "bonded_neighbours_Å": {"Si159": "Ge15 2.42, Ge11 2.42, Si27 2.42", "H160": "H161 0.74", "H161": "H160 0.74"}, "loewdin_charges_e": {"Si159": 0.07, "H160": 0.04, "H161": 0.04, "mean of all atoms": 0.04}, "gap_eV": {"r²SCAN+rVV10": 1.54, "HSE06-D3(BJ)": 1.95}, "dipole_e_Å": 0.22, "other_bonds_since_the_reactants": "Si27–Si159 formed"}, {"state": "the surface after the step", "is": "a minimum", "bonded_neighbours_Å": {"Si159": "Ge11 2.42, Ge15 2.42, Si27 2.42"}, "loewdin_charges_e": {"Si159": 0.07, "mean of all atoms": 0.04}, "gap_eV": {"r²SCAN+rVV10": 1.52, "HSE06-D3(BJ)": 1.94}, "band_edges_from_the_vacuum_eV": {"r²SCAN+rVV10": {"highest_filled": -5.13, "lowest_empty": -3.6}, "HSE06-D3(BJ)": {"highest_filled": -5.31, "lowest_empty": -3.38}}, "dipole_e_Å": 0.21, "other_bonds_since_the_reactants": "Si27–Si159 formed"}, {"state": "the leaving gas", "is": "a molecule of H₂", "lengths_Å": {"H160–H161": 0.74}, "stiff_vibrations_per_cm": [4431], "bonded_neighbours_Å": {"H160": "H161 0.74", "H161": "H160 0.74"}, "loewdin_charges_e": {"H160": 0.04, "H161": 0.04, "mean of all atoms": 0.04}, "homo_lumo_gap_eV": {"r²SCAN+rVV10": 10.91, "HSE06-D3(BJ)": 11.49}}]}, "structures": {"about": "Positions in Å of the reacting groups and the atoms that hold them, with the vacuum along +z. The slab is periodic in its plane, so two bonded atoms may be printed a cell apart. The minima and saddles are r²SCAN+rVV10's.", "the path's start": "Ge11 8.35 7.88 15.05; Ge15 8.35 11.34 15.05; Si27 7.87 9.61 13.48; Si159 7.54 9.61 16.56; H160 6.05 9.61 16.48; H161 7.93 9.61 18.00", "the saddle": "Ge11 8.35 7.89 15.04; Ge15 8.35 11.33 15.04; Si27 7.87 9.61 13.47; Si159 7.34 9.61 16.52; H160 8.07 9.61 17.93; H161 8.85 9.61 17.18", "the path's end": "Ge11 8.42 7.79 15.15; Ge15 8.42 11.43 15.15; Si27 7.74 9.61 13.57; Si159 7.01 9.61 15.88; H160 7.29 9.83 19.30; H161 8.00 9.86 19.07"}, "run_times": ["relaxations with the learned potential PET-MAD and D3(BJ) (161 atoms): 39 s on 8 vCPUs (AMD EPYC).", "search for the step's paths with the learned potential PET-MAD and D3(BJ) (161 atoms): 1,340 s on 16 vCPUs (Intel Xeon).", "r²SCAN+rVV10 relaxation in our DFT code, with the learned potential PET-MAD choosing the steps, 2 runs (159 to 161 atoms): 56 to 60 s each on 16 vCPUs (AMD EPYC).", "r²SCAN+rVV10 single point in our DFT code, with a search for lower electronic states, 6 runs (159 to 161 atoms): 109 to 466 s each on 16 vCPUs (AMD EPYC, Intel Xeon).", "r²SCAN+rVV10 search for saddles and their ends in our DFT code, with the learned potential PET-MAD choosing the steps (161 atoms): 1,688 s on 16 vCPUs (Intel Xeon).", "r²SCAN+rVV10 relaxation of a molecule in our DFT code, with the learned potential PET-MAD choosing the steps (2 atoms): 30 s on 8 vCPUs (Intel Xeon).", "r²SCAN+rVV10 single point of a molecule in our DFT code, with a search for lower electronic states (2 atoms): 30 s on 8 vCPUs (Intel Xeon).", "rev-vdW-DF2 single point of a molecule in our DFT code, with a search for lower electronic states (2 atoms): 19 s on 8 vCPUs (Intel Xeon).", "RPBE single point of a molecule in our DFT code, with a search for lower electronic states (2 atoms): 7 s on 8 vCPUs (Intel Xeon).", "HSE06-D3(BJ) single point of a molecule in our DFT code, with a search for lower electronic states (2 atoms): 17 s on 8 vCPUs (Intel Xeon).", "ωB97M-V single point of a molecule in our DFT code, with a search for lower electronic states (2 atoms): 45 s on 8 vCPUs (Intel Xeon).", "rev-vdW-DF2 single point in our DFT code, with a search for lower electronic states (161 atoms): 90 s on 16 vCPUs (AMD EPYC).", "RPBE single point in our DFT code, with a search for lower electronic states (161 atoms): 63 s on 16 vCPUs (AMD EPYC).", "HSE06-D3(BJ) single point in our DFT code, with a search for lower electronic states (161 atoms): 26 s on one H200.", "ωB97M-V single point in our DFT code, with a search for lower electronic states (161 atoms): 82 s on one H200.", "rev-vdW-DF2 single points on 3 structures in our DFT code, with a search for lower electronic states (161 atoms): 323 s on 16 vCPUs (AMD EPYC).", "RPBE single points on 3 structures in our DFT code, with a search for lower electronic states (161 atoms): 238 s on 16 vCPUs (AMD EPYC).", "HSE06-D3(BJ) single points on 3 structures in our DFT code, with a search for lower electronic states (161 atoms): 75 s on one H200.", "ωB97M-V single points on 3 structures in our DFT code, with a search for lower electronic states (161 atoms): 241 s on one H200.", "r²SCAN+rVV10 force constants by finite differences in our DFT code, 4 runs (159 to 161 atoms): 390 to 786 s each on 16 vCPUs (AMD EPYC, Intel Xeon).", "r²SCAN+rVV10 force constants by finite differences in our DFT code (2 atoms): 36 s on 8 vCPUs (Intel Xeon).", "single points of a molecule or a capped cluster in HSE06-D3(BJ), ωB97M-V, r²SCAN+rVV10, in a triple-zeta basis, in our DFT code, 5 runs (2 to 18 atoms): 3 to 24 s each on 8 vCPUs (AMD EPYC, Intel Xeon).", "CCSD(T) of a molecule or a capped cluster in a triple-zeta basis, with MP2 in a quadruple-zeta one, in our DFT code, 4 runs (16 to 18 atoms): 59 to 71 s each on 16 vCPUs (AMD EPYC).", "CCSD(T) of a molecule or a capped cluster in a triple-zeta basis, with MP2 in a quadruple-zeta one, in our DFT code (2 atoms): 3 s on 8 vCPUs (AMD EPYC)."]}